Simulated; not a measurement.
{"formula": "Cu2CdGeS4", "space_group": "Pmn2_1", "property": "point defect", "of": {"defect": "Sb on Ge's site"}, "method": {"name": "r²SCAN supercell at one k-point, searched from several starting structures in PBEsol, corrected for its size, and set against HSE06's band edges", "program": "VASP 6.6.1, with our DFT code for the band edges and the permittivity, and pydefect 0.10.1 for the correction", "known_error": "Twenty donors' levels were 0.15 eV from measured ones on average, but the seven deeper than 0.1 eV were 0.4 off and the worst 1.4; formation energies were 0.5 eV off for Schottky and Frenkel pairs, nearly all in halides, and a like calculation of neutral oxygen vacancies was 0.8 eV off."}, "notes": ["Charges from +1 to −1 were calculated, in a supercell of 64 atoms whose images lie 11.9 Å apart. There, at one mean-value k-point, away from Γ, VASP relaxed nine defect structures with PBEsol, and then, with r²SCAN, the best at each charge that the defect held. A relaxation stops, often at its first step in the second functional, once it is predicted to gain under 4 meV more in the first or 8 meV in the second, and that gain is counted. One that runs out of steps may have up to 50 meV left. The size correction (after Kumagai and Oba) uses a static permittivity of 9.8 to 10.7 by axis.", "Only the nearest neighbours are listed, so longer bonds may be left out.", "The remaining notes are on the crystal's structure and ground state.", "r²SCAN puts Cu's and Ag's filled d levels too high, so such a compound's gap is typically 0.6 to 1.1 eV too narrow, and can close."], "caution": "Some of these results are doubtful; see the notes after them.", "structure": {"cell": {"a": 7.698, "b": 6.536, "c": 6.293}, "sites": [["Cu", "4b", 0.2494, 0.172, 0], ["Cd", "2a", 0, 0.3423, 0.498], ["Ge", "2a", 0, 0.6776, 0.9958], ["S", "2a", 0, 0.3451, 0.9027], ["S", "2a", 0, 0.7047, 0.3523], ["S", "4b", 0.2304, 0.8449, 0.863]], "relaxed_in": "r²SCAN", "starting_structure": "a measured one from the Crystallography Open Database"}, "values": {"host_band_gap_eV": 1.67, "stable_charges": [1, 0, -1], "transition_levels": [{"charges": "+1/0", "above_valence_band_eV": 0.9, "below_conduction_band_eV": 0.77}, {"charges": "0/-1", "above_valence_band_eV": 1.4, "below_conduction_band_eV": 0.27}], "formation_energy_with_fermi_level_at_valence_band_top_eV": {"+1": 0.49, "0": 1.4, "-1": 2.8}, "formation_energy_with_fermi_level_in_mid_gap_eV": 1.33, "growth_for_these_energies": {"favours_the_defect": "most", "chemical_potentials_from_elements_at_0_K_eV": {"Sb": 0.0, "Ge": -0.26}, "in_equilibrium_with": ["elemental Sb", "solid CdS from the Materials Project", "solid Cu₅Ge₂S₇ (structure by analogy)", "solid Sb₂S₃ from the Materials Project"]}, "unpaired_electrons": {"+1": 0, "0": 1, "-1": 0}, "capture_of_a_carrier": {"charge_before": 0, "captures": "hole", "zero_phonon_line_eV": 0.9, "relaxation_energy_eV": 0.28, "mean_phonon_energy_meV": 30, "huang_rhys_factor": 9.2, "classical_barrier_to_nonradiative_capture_eV": 0.35, "emission_peak_if_radiative_eV": 0.62, "emission_width_at_300_K_eV": 0.3}}, "ground_state": {"method": "r²SCAN", "program": "our DFT code", "energy_above_hull_meV_per_atom": 0, "magnetic_order": "none"}, "notes_on_the_results": {"notes": ["Aligned by the mean electrostatic potential, HSE06's valence-band top lies 0.69 eV below r²SCAN's, and its conduction-band bottom 0.16 eV above r²SCAN's, whose gap is 0.83 eV with the supercell's settings. Unless it is said below, a deep level stays put while those edges move, so its depth changes by that edge's shift.", "At a charge of +1, it has 4 S at 2.42 Å, where Ge had 4 S at 2.25 Å. At a charge of 0, with one unpaired electron and 71% of the atoms' spin on four S and one Sb, it has 4 S at 2.51 to 2.54 Å, where Ge had 4 S at 2.25 Å. At a charge of −1, it has 4 S at 2.59 Å, where Ge had 4 S at 2.25 Å.", "At a charge of 0 the defect can capture a hole from the valence-band top, which frees 0.90 eV. The atoms then move, by 1.7 amu^½ Å in mass-weighted distance, and give 0.28 eV to phonons, so the emission peaks at 0.62 eV. Of that relaxation, 0.04 eV is the correction for the cell's size, mostly for the ions' polarisation beyond it. The motion and its forces are only those within the cell. By the forces that set off that motion, the phonons' mean energy is 30 meV, and so the Huang–Rhys factor is 9.2. That makes the band 0.22 eV wide at half its height in the cold, and 0.30 eV at 300 K. The two states' parabolas cross 0.35 eV up, which is the classical barrier to capture without light. Any error in HSE06's gap passes into these energies. Stiff modes rule the phonons' mean energy, so the Huang–Rhys factor is a lower bound. In our tests in GaN, this method's emission peaks were 0.15 to 0.9 eV too low.", "These further numbers aren't settled. At a charge of 0 the search for a trapped electron found one that is bound by 0.87 eV, but only 14% of it lies on its leading atom. The distortion that traps the electron costs 0.21 eV, so that its light would peak at 0.59 eV."]}, "run_times": {"this_property": ["Our DFT code, r²SCAN single point (16 atoms, 36 k-points): 9 s on 4 vCPUs (AMD EPYC).", "Our DFT code, HSE06 single point (16 atoms, 54 k-points): 75 s on 16 vCPUs (AMD EPYC).", "Our DFT code, r²SCAN single point with band energies (16 atoms, 64 k-points, bands at 4 k-points): 14 s on 4 vCPUs (AMD EPYC).", "Our DFT code, r²SCAN DFPT Γ-point phonons, permittivity and Born charges with their ground state (16 atoms, 72 k-points, 504-point k-mesh for the density and further k-points of its own for the field's response): 3.0 min on 16 vCPUs (AMD EPYC).", "pydefect, finite-size charge corrections, 20 runs: 2 to 3 s each on 4 vCPUs, summing to 44 s.", "Its runs, timed or not, include those on the perfect crystal, and any on an element, but not those behind its hull of competing phases."]}}